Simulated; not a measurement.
{"formula": "Mn3Cr2Te8", "space_group": "P-3m1", "property": "surface energy and work function", "of": {"face": "(1 0 -1 0)", "terminations": ["2 Te, with MnCr2 at 1.14 Å beneath it as cut", "2 Te, with 2 Mn at 1.16 Å beneath it as cut"]}, "method": {"name": "r²SCAN+rVV10 on a slab", "program": "dft", "known_error": "In our r²SCAN tests on four faces of Fe and Ni, work functions were 0.25 to 1.0 eV too low, and Fe's mean surface energy matched measurement; other magnets' are untested."}, "notes": ["The slab was started in the crystal's magnetic order, and no other was tried at the face.", "The surface stress is rough: in our test on one face of a metal, it went from 0.8 to 1.9 N/m with the mesh and the thickness.", "The moments are sizes, for each element's outermost atoms, however deep those lie. Each is within a sphere whose radius is about 0.4 of its atom's shortest bond, so a change in that bond at the face changes the value by that alone.", "The cut breaks 6.1 Mn–Te (2.72 to 2.78 Å) and 4.1 Cr–Te (2.75 to 2.76 Å) bonds per nm², for the two new faces together.", "The slab's two sides differ, so its energy and stress are their means, and any pair of numbers is in the order of the terminations.", "The slab is bare and stoichiometric. A learned potential (PET-OMat) chose its cut and starting positions, from which r²SCAN+rVV10 relaxed it, with its middle held. A reconstruction may have been missed, and no other thickness was tried.", "The values leave out spin–orbit coupling.", "The remaining notes are on the crystal's structure and ground state.", "r²SCAN+rVV10 can give a metal moments that are too large, or that the real one lacks, and can choose the wrong order."], "values": {"mean_surface_energy_J_per_m2": 0.63, "work_function_eV": [5.18, 5.42], "mean_tensile_surface_stress_averaged_over_directions_N_per_m": 0.5, "outer_atoms_move_out_from_slab_middle_A": [{"Te": 0.06}, {"Te": -0.03}], "moment_within_spheres_of_topmost_atoms_μB": [{"Cr": 3.36, "Mn": 4.13}, {"Cr": 3.31, "Mn": 3.83}], "their_moment_within_spheres_in_the_crystal_μB": [{"Cr": 3.31, "Mn": 3.94}, {"Cr": 3.31, "Mn": 3.94}]}, "structure": {"cell": {"a": 7.948, "c": 6.199}, "sites": [["Mn", "3e", 0.5, 0, 0], ["Cr", "1a", 0, 0, 0], ["Cr", "1b", 0, 0, 0.5], ["Te", "2d", "1/3", "2/3", 0.2356], ["Te", "6i", 0.1654, 0.8346, 0.7499]], "relaxed_in": "r²SCAN+rVV10", "starting_structure": "a calculated one, made by putting other elements into a structure from the Materials Project or the Crystallography Open Database and relaxing it with the learned potential PET-OMat", "slab": {"atoms": 26, "thickness_A": 13.8, "surface_cell": {"a": 6.2, "b": 7.95, "gamma": 90.0}}}, "ground_state": {"method": "r²SCAN+rVV10", "program": "dft", "energy_above_hull_meV_per_atom": 10, "magnetic_order": "ferromagnetic"}, "notes_on_the_results": {"notes": ["Another cut of this face gives 0.64 J/m², as the mean of its two sides."]}, "run_times": {"this_property": ["The learned potential PET-OMat, first guess at the structure, which DFT may not use (13 atoms): 9 s on 4 vCPUs (Intel Xeon).", "The learned potential PET-OMat, screening and relaxations of candidate slabs, 3 runs (at most 96 atoms): from 64 s (1 face) to 3.1 min (12 faces) on 16 vCPUs (AMD EPYC), summing to 6.2 min.", "r²SCAN+rVV10 relaxation in a fixed cell, 5 runs (spin-polarised, cell with vacuum): from 1.9 min (26 atoms, 25 k-points, 5 steps) to 6.2 min (39 atoms, 25 k-points, 5 steps) on 16 vCPUs (Intel Xeon), summing to 21 min.", "r²SCAN+rVV10 single point, 9 runs (spin-polarised): from 38 s (13 atoms, 539 k-points) to 5.8 min (52 atoms, 28 k-points, cell with vacuum) on 16 vCPUs (Intel Xeon), summing to 28 min.", "Together these used 15 vCPU-hours.", "These runs were for 5 cuts of its faces together."]}}